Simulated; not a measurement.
{"formula": "Ca3SiO5", "space_group": "R3m", "property": "band gap under pressure", "method": {"name": "r²SCAN, from cells of slightly less and more volume with the shape and atoms relaxed, at 0 K", "program": "dft", "known_error": "In our tests of r²SCAN on nine mostly stiff crystals without moments, the gap's dE/d ln V was on average 1.0 eV from the measured one and its dE/dP 7 meV per GPa, though a soft crystal's error per GPa can be many times that."}, "notes": ["The remaining notes are on the crystal's structure and ground state.", "A crystal with this formula and space group has been made, but this one began from another, predicted structure, and needn't have the same arrangement of atoms.", "The gap in r²SCAN is typically 20 to 30% too narrow, by our tests."], "caution": "Some of these results are doubtful; see the notes after them.", "values": {"gap_slope_with_pressure_meV_per_GPa": -1.5, "gap_slope_with_log_volume_eV": 0.15, "least_direct_gap_slope_with_log_volume_eV": 0.15, "hydrostatic_bulk_modulus_GPa": 106}, "structure": {"cell": {"a": 7.098, "c": 25.669}, "sites": [["Ca", "9b", 0.1509, 0.8491, 0], ["Ca", "9b", 0.1728, 0.8272, 0.7697], ["Ca", "9b", 0.1739, 0.8261, 0.5475], ["Si", "3a", 0, 0, 0.2243], ["Si", "3a", 0, 0, 0.44], ["Si", "3a", 0, 0, 0.6598], ["O", "3a", 0, 0, 0.0568], ["O", "3a", 0, 0, 0.2891], ["O", "3a", 0, 0, 0.5028], ["O", "3a", 0, 0, 0.5968], ["O", "3a", 0, 0, 0.8099], ["O", "3a", 0, 0, 0.938], ["O", "9b", 0.1249, 0.8751, 0.6805], ["O", "9b", 0.2081, 0.7919, 0.0865], ["O", "9b", 0.2084, 0.7916, 0.8685]], "relaxed_in": "r²SCAN", "starting_structure": "a calculated one from the Materials Project"}, "ground_state": {"method": "r²SCAN", "program": "dft", "energy_above_hull_meV_per_atom": 64, "band_gap_eV": 3.84, "magnetic_order": "none"}, "notes_on_the_results": {"notes": ["With 2% less and more volume (steps of 0.02 in ln V), and the shape and atoms relaxed, the pressure changes by +2.21 and −2.02 GPa, which is a bulk modulus of 106 GPa. Each 1% of volume changes a by 0.29% and c by 0.42%.", "The r²SCAN gap changes by −4 meV when squeezed and by +3 meV when stretched, so dE/d ln V is 0.15 eV and dE/dP is −1.5 meV per GPa.", "The gap stays direct, so the least direct gap has nearly the same slope.", "A small strain leads to a lower energy, so the structure may be unstable, and these results are for it with its symmetry kept.", "A slope of under 1 eV in the volume is within the method's error, so even its sign is unsure.", "The remaining notes are on the crystal's structure and ground state.", "Another structure of this formula, one from the Materials Project in space group P-1, lies 49 meV per atom below the crystal."]}, "run_times": {"this_property": ["r²SCAN relaxation in a fixed cell, 5 runs (27 atoms, 128 k-points): from 18 s (2 steps) to 32 s (4 steps) on 16 vCPUs (AMD EPYC), summing to 2.1 min.", "r²SCAN single point with band energies, 3 runs (27 atoms, 25 k-points, bands at 13 k-points): 29 to 31 s each on 4 vCPUs (AMD EPYC), summing to 90 s.", "Together these used 40 vCPU-minutes."]}}